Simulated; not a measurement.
{"formula": "C10H16N2O8", "space_group": "P-1", "property": "relaxed structure and formation energy", "method": {"name": "r²SCAN+rVV10", "program": "dft", "known_error": "On molecular and organic crystals with hydrogen in our tests, none with a Hubbard U, it put 14 formation energies 0.1 eV per atom below their measured enthalpies, and made volumes 5% too small, on average. Its competing phases and elements may have used any of our builds. Put on one zero, their energies agreed within 0.13 meV per atom in nine of ten, but about one magnetic run in fifty ended in another state."}, "notes": ["The hull is built from a list of measured and predicted phases of these elements, in the same method. Most of those were relaxed by a learned potential and then loosely by DFT, which in a few left the potential's cell as it was.", "The formation energy leaves out zero-point energy, which matters with so much hydrogen, and in our tests those of compounds rich in N–H bonds lay 0.06 to 0.19 eV per atom below their measured enthalpies.", "The cohesive energy is relative to free atoms, and not to free molecules.", "An organic compound can lie far above the hull and still keep, since its bonds change only over high barriers.", "The groups are judged by their atoms' distances, and leave out bonds to metals.", "A label such as C1 counts that element's sites, in the structure's order.", "The formation energy is relative to graphite, H₂ molecules, O₂ molecules and N₂ molecules.", "Our list of phases has no other structure of this formula, so none was compared.", "In a crystal of molecules, the gap in r²SCAN+rVV10 was typically 35 to 45% narrower than by G₀W₀ in our tests."], "structure": {"cell": {"a": 5.734, "b": 6.216, "c": 8.76, "alpha": 91.97, "beta": 96.36, "gamma": 105.37}, "sites": [["C", "2i", 0.0323, 0.2576, 0.3248], ["C", "2i", 0.1521, 0.2966, 0.7012], ["C", "2i", 0.2585, 0.2609, 0.4256], ["C", "2i", 0.3082, 0.2754, 0.5793], ["C", "2i", 0.4184, 0.9796, 0.0634], ["H", "2i", 0.1414, 0.7658, 0.4953], ["H", "2i", 0.196, 0.7105, 0.1557], ["H", "2i", 0.2018, 0.6731, 0.9651], ["H", "2i", 0.2725, 0.0618, 0.0447], ["H", "2i", 0.4067, 0.2573, 0.3594], ["H", "2i", 0.4432, 0.6574, 0.0935], ["H", "2i", 0.4942, 0.2821, 0.6249], ["H", "2i", 0.4758, 0.9593, 0.8249], ["O", "2i", 0.0395, 0.2712, 0.1858], ["O", "2i", 0.0792, 0.7488, 0.3343], ["O", "2i", 0.1719, 0.7618, 0.6156], ["O", "2i", 0.2549, 0.3575, 0.8346], ["N", "2i", 0.3067, 0.7362, 0.0682]], "relaxed_in": "r²SCAN+rVV10", "before_relaxation": {"source": "a measured one from the Crystallography Open Database", "space_group": "P-1", "cell": {"a": 5.726, "b": 6.552, "c": 8.8, "alpha": 92.65, "beta": 95.89, "gamma": 105.47}, "sites": [["C", "2i", 0.0319, 0.2554, 0.3285], ["C", "2i", 0.1466, 0.2956, 0.7032], ["C", "2i", 0.2571, 0.2609, 0.4299], ["C", "2i", 0.3045, 0.2769, 0.5813], ["C", "2i", 0.4156, 0.9751, 0.0613], ["H", "2i", 0.141, 0.757, 0.495], ["H", "2i", 0.217, 0.71, 0.139], ["H", "2i", 0.219, 0.696, 0.969], ["H", "2i", 0.282, 0.039, 0.042], ["H", "2i", 0.387, 0.265, 0.372], ["H", "2i", 0.436, 0.679, 0.081], ["H", "2i", 0.462, 0.289, 0.624], ["H", "2i", 0.494, 0.977, 0.841], ["O", "2i", 0.0425, 0.2673, 0.1917], ["O", "2i", 0.0827, 0.7435, 0.3335], ["O", "2i", 0.1714, 0.7633, 0.6132], ["O", "2i", 0.2467, 0.3483, 0.8357], ["N", "2i", 0.3086, 0.7436, 0.0594]]}}, "values": {"formation_energy_eV_per_atom": -0.576, "energy_above_hull_meV_per_atom": 161, "cohesive_energy_eV_per_atom": 4.66, "band_gap_eV": 3.26, "gap_is_direct": false, "least_direct_gap_eV": 3.31, "density_g_per_cm3": 1.63, "volume_Å3_per_atom": 8.29, "magnetic_order": "none", "covalent_groups_of_non_metals_per_formula_unit": {"C4H3O4": 2, "C2H10N2": 1}, "dimensions_of_bonding": 0, "is_polar": false, "nearest_neighbours_Å": {"H–N": 1.03, "H–O": 1.05, "C–H": 1.08, "C–O": 1.23}, "neighbours": {"C1 and C2": "2 O at 1.23 to 1.31 Å (121 to 123° apart) and 1 C at 1.48 to 1.49 Å", "C3 and C4": "1 H at 1.08 to 1.09 Å and 2 C at 1.34 to 1.49 Å (C–C–C 130 to 131°)", "C5": "2 H at 1.09 Å (109° apart), 1 N at 1.48 Å and 1 C at 1.52 Å (N–C–C 110°)", "H1": "2 O at 1.05 and 1.41 Å (174° apart)", "H2, H3 and H6": "1 N at 1.03 to 1.04 Å, facing 1 O at 1.80 to 1.91 Å (N–H···O 143 to 161°)", "H4, H5, H7 and H8": "1 C at 1.08 to 1.09 Å", "O1 and O4": "1 C at 1.23 to 1.25 Å", "O2": "1 C at 1.28 Å and 1 H at 1.41 Å", "O3": "1 H at 1.05 Å and 1 C at 1.31 Å", "N": "3 H (1 at 1.03 and 2 at 1.04 Å) and 1 C at 1.48 Å"}, "lowest_mixture_of_other_formulas": [{"formula": "(NH4)4(CO3)(HCO3)2·H2O", "space_group": "Fmm2", "share_of_atoms": 0.514, "formation_energy_eV_per_atom": -0.915, "structure_is_from": "the Materials Project"}, {"formula": "H2O", "space_group": "R-3", "share_of_atoms": 0.25, "formation_energy_eV_per_atom": -1.067, "structure_is_from": "the Materials Project"}, {"formula": "C", "share_of_atoms": 0.236}], "energy_above_that_mixture_meV_per_atom": 161}, "measured": ["Measured at an unlisted temperature: a = 5.726 Å, b = 6.552 Å, c = 8.800 Å, α = 92.65°, β = 95.89° and γ = 105.47° (Barnes and Weakley, Acta Crystallographica C, 1997; COD 2006614). The relaxed volume is 5.4% smaller. In the measured cell, the relaxed fractional coordinates put every atom but H within 0.10 Å of its measured place, and every H within 0.21 Å. A measured place of H is often rough, above all where it was found with X-rays, which hardly see H and put it too near the atom that it is bonded to.", "Measured: volume 8.77 Å³/atom (293 K, diffraction)."], "notes_on_the_results": {"notes": ["DFT reaches this structure both by itself and after a learned potential has taken the relaxation's first steps. No distortion of lower symmetry was looked for, except any that an order of spins or orbitals brings, so the crystal may be unstable against one.", "Its volume ends 5% smaller than in the measured structure from which it began. The calculation leaves out thermal and zero-point expansion.", "The strongest bonds, judged by their lengths, form separate C₂H₁₀N₂ and C₄H₃O₄ groups, and the shortest contact between those is H–O at 1.80 Å. Between atoms other than H it is O–N at 2.78 Å.", "No moments survive from a start with parallel spins.", "The band gap is indirect, from the zone-boundary point k = (0, 0.5, −0.5) to the zone-boundary point k = (0.5, 0, 0). The least direct gap lies at the zone-boundary point k = (0.5, 0, −0.5). Here k is in the reciprocal axes of the conventional cell."]}, "run_times": {"relaxation_and_ground_state": ["The learned potential PET-MAD, first guess at the structure, which DFT may not use (36 atoms): 24 s on 4 vCPUs (AMD EPYC).", "r²SCAN+rVV10 single point, 2 runs (36 atoms, 36 k-points, spin-polarised): 6 to 9 s each on 16 vCPUs (AMD EPYC).", "r²SCAN+rVV10 relaxation, 5 runs (36 atoms): from 7 s (40 k-points, 2 steps) to 23 s (36 k-points, 15 steps) on 16 vCPUs (AMD EPYC), summing to 68 s.", "r²SCAN+rVV10 single point with band energies, 3 runs (36 atoms, 40 k-points): from 8 s (bands at 30 k-points) to 14 s (bands at 146 k-points) on 16 vCPUs (AMD EPYC), summing to 32 s.", "Together these used 32 vCPU-minutes."]}}